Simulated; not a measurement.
{"formula": "Zr2BiSb", "space_group": "P6_3/mmc", "property": "electric field gradients and quadrupole couplings", "method": {"name": "r²SCAN+rVV10", "program": "dft", "known_error": "In our tests on 74 crystals, 83 quadrupole couplings of various elements lay typically 10% from the measured ones, and within 25% four times in five, though small ones can be far off."}, "notes": ["The gradients are for atoms at rest. Vzz is the tensor's principal value of largest size. A coupling is the size of eQVzz/h, for the isotope's tabulated quadrupole moment Q (Stone, IAEA, INDC(NDS)-0833, 2021, and for Bi arXiv:2503.19488). The gradients are calculated with harder PAW data than usual, which can change the gradients at elements other than Bi by about a tenth.", "Spin–orbit coupling is left out, which can move the gradients at and beside Bi and Sb. In our tests it moved some heavy elements' by next to nothing, and Bi's in Bi₂Se₃ by over half."], "caution": "Some of these results are doubtful; see the notes after them.", "structure": {"cell": {"a": 4.147, "c": 13.692}, "sites": [["Zr", "4f", "1/3", "2/3", 0.6137], ["Bi", "2c", "1/3", "2/3", 0.25], ["Sb", "2a", 0, 0, 0]], "relaxed_in": "r²SCAN+rVV10", "starting_structure": "a calculated one from the Alexandria database"}, "values": {"sites": {"Zr": {"Vzz_1e21_V_per_m2": -3.0, "asymmetry": 0.0, "isotope": "91Zr", "quadrupole_coupling_size_MHz": 12.8, "highest_NQR_line_MHz": 3.84}, "Bi": {"Vzz_1e21_V_per_m2": -6.7, "asymmetry": 0.0, "Vzz_axis": "along c", "isotope": "209Bi", "quadrupole_coupling_size_MHz": 68.4, "highest_NQR_line_MHz": 11.4}, "Sb": {"Vzz_1e21_V_per_m2": 3.71, "asymmetry": 0.0, "isotope": "121Sb", "quadrupole_coupling_size_MHz": 48.8, "highest_NQR_line_MHz": 14.6}}}, "ground_state": {"method": "r²SCAN+rVV10", "program": "dft", "energy_above_hull_meV_per_atom": 39, "magnetic_order": "none"}, "notes_on_the_results": {"notes": ["By Löwdin's projections, Bi's p orbital along the axis of Vzz holds 1.27 electrons, and the two across it 1.22 each on average. These counts move charge from anions to cations, so they compare only between sites with like neighbours, and to about 0.03 electron. In our tests an imbalance of under 0.2 electron followed the gradient poorly.", "At Zr and Sb, a coarser mesh of k-points may change the gradient by up to a quarter, or by 0.04 × 10²¹ V/m² where it is small."]}, "run_times": {"this_property": ["r²SCAN+rVV10 single point with electric field gradients, 2 runs (8 atoms, 800 eV cutoff): 13 s (1,125 k-points) and 34 s (2,400 k-points) on 16 vCPUs (AMD EPYC).", "r²SCAN+rVV10 single point (8 atoms, 576 k-points): 24 s on 4 vCPUs (AMD EPYC).", "Together these used 14 vCPU-minutes."]}}